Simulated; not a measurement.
{"formula": "Hg2(H2S)(SH)", "space_group": "P1", "property": "orbital make-up of the electronic states", "method": {"name": "r²SCAN+rVV10, with Löwdin's projections of the states", "program": "our DFT code", "known_error": "In our tests on 61 crystals, our DFT code and VASP agreed within 0.05 eV on a centre and 1 point on a share nine times in ten, but another choice of orbitals often changes a share by 10 to 60% of itself, and typically moves a centre by 0.1 eV, or by 0.3 for an early metal's d and 0.7 for a metal's p."}, "notes": ["Our DFT code projects the states on free atoms' orbitals, made orthogonal by Löwdin's method, and our own script averages over energy, so counts and shares are approximate.", "A shell's centre is the mean energy of the middle 80% of its filled states, over all its element's atoms, and its marks are the means around their 10% and 90% points. Its count includes its share of the bonds, so a formally empty shell has one too.", "Energies are from the Fermi level, and states are counted down to −12 eV, or −17 for Hg 5d and S 3p. A shell may have gaps between its marks, so its centre is a mean and needn't be a level. Weight in a distant band can pull a mark far out, and the centre too.", "Densities of states are of both spins, and are converged to about 5%, except beside narrow peaks and in dips. Those at the Fermi level are averaged over about 0.1 eV, so beside a steep edge they take in its tail.", "These states are calculated without spin–orbit coupling, which would split Hg 5d."], "caution": "Some of these results are doubtful; see the notes after them.", "values": {"filled_shells": {"Hg 5d": {"electrons_per_atom": 10.0, "centre_eV": -7.07, "lower_mark_eV": -8.1, "upper_mark_eV": -6.1}, "H 1s": {"electrons_per_atom": 0.6, "centre_eV": -6.96, "lower_mark_eV": -8.0, "upper_mark_eV": -5.0}, "S 3p": {"electrons_per_atom": 4.7, "centre_eV": -4.37, "lower_mark_eV": -7.6, "upper_mark_eV": -1.9}}, "states_at_the_fermi_level_per_eV_per_atom": 0.068, "mean_states_per_eV_per_atom_in_ranges_from_the_fermi_level": {"−1.5 to 0 eV": 0.089, "−0.3 to 0 eV": 0.071, "0 to 0.3 eV": 0.07, "0 to 1.5 eV": 0.095}, "shares_at_the_fermi_level_percent": {"S 3p": 22, "Hg 5d": 3, "H 1s": 2, "the rest": 74}, "states_at_the_fermi_level_per_eV_per_atom_of_its_element": {"Hg 5d": 0.006, "H 1s": 0.003, "S 3p": 0.051}}, "structure": {"cell": {"a": 4.63, "b": 5.763, "c": 6.264, "alpha": 58.59, "beta": 79.24, "gamma": 76.13}, "sites": [["Hg", "1a", 0, 0, 0], ["Hg", "1a", 0.4228, 0.2571, 0.0051], ["H", "1a", -0.1161, 0.716, 0.5381], ["H", "1a", 0.5698, 0.0182, 0.5491], ["H", "1a", 0.964, 0.3558, 0.3777], ["S", "1a", 0.2169, 0.4599, 0.3198], ["S", "1a", 0.7361, 0.7806, 0.7138]], "relaxed_in": "r²SCAN+rVV10", "starting_structure": "a calculated one from the Alexandria database"}, "ground_state": {"method": "r²SCAN+rVV10", "program": "our DFT code", "energy_above_hull_meV_per_atom": 112, "magnetic_order": "none"}, "notes_on_the_results": {"notes": ["Within 1.5 eV of the Fermi level the density of states, per eV and atom and averaged over about 0.1 eV, is highest (0.16) at +0.95 eV. It stays above half of that from +0.48 to +1.33 eV. Within 1.5 eV of the Fermi level it is lowest (0.018) at the upper end of that range.", "The rest of the states lies in shells that aren't named, such as most elements' outer s, or in no orbital, as between the atoms. At the Fermi level it is so large that the named shells are a poor description. Most metals' empty p shells aren't projected on, so their neighbours' counts and shares take in part of that weight.", "The remaining notes are on the crystal's structure and ground state.", "The crystal's relaxation moved far from the starting structure."]}, "run_times": {"this_property": ["Our DFT code, r²SCAN+rVV10 single point with density of states (7 atoms, 392 k-points, 2,535-point k-mesh for the density of states): 97 s on 16 vCPUs (Intel Xeon)."]}}